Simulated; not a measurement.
{"formula": "MnRuZn2", "space_group": "P4/mmm", "property": "magnetic ground state among collinear orders", "method": {"name": "r²SCAN", "program": "dft", "known_error": "On metals of V to Ni other than oxides and halides in our tests, it told rightly whether a magnet has a net moment or is an antiferromagnet in 82 of 96, made strong magnets' net moments 14% too large on average, and gave moments to 13 of 22 that have no magnetic order. Its competing phases and elements may have used any of our builds. Put on one zero, their energies agreed within 0.13 meV per atom in nine of ten, but about one magnetic run in fifty ended in another state."}, "notes": ["The moments are spins alone, and a site's is that within a sphere whose radius is about 0.4 of its atom's shortest bond.", "The polarisation is averaged over about 0.1 eV.", "Moments that are too large can reverse the polarisation's sign, as they do in iron.", "In our tests r²SCAN made most magnetic metals' net moments too large, a few by over half. A weak moment can be several times too large, and even a large one may not be real."], "caution": "Some of these results are doubtful; see the notes after them.", "structure": {"cell": {"a": 3.777, "c": 3.834}, "sites": [["Mn", "1a", 0, 0, 0], ["Ru", "1c", 0.5, 0.5, 0], ["Zn", "2e", 0, 0.5, 0.5]], "relaxed_in": "r²SCAN", "starting_structure": "a calculated one from the Alexandria database"}, "values": {"magnetic_order": "ferromagnetic", "kind_of_order_is_decided_in_this_method": true, "net_moment_μB_per_formula_unit": 4.53, "magnetisation_T": 0.97, "site_moments_μB": {"Mn": 3.83, "Ru": 0.66}, "spin_polarisation_at_fermi_level_percent": 28, "list_of_orders": [{"order": "parallel spins", "energy_meV_per_magnetic_atom": 0}, {"order": "spins opposed in none of the Mn–Mn pairs at 3.78 Å and half at 3.83 Å", "energy_meV_per_magnetic_atom": 65}, {"order": "spins opposed in none of the Mn–Mn pairs at 3.78 Å and all at 3.83 Å", "energy_meV_per_magnetic_atom": 95}, {"order": "spins opposed in all of the Mn–Mn pairs at 3.78 Å and none at 3.83 Å", "energy_meV_per_magnetic_atom": 102}]}, "ground_state": {"method": "r²SCAN", "program": "dft", "energy_above_hull_meV_per_atom": 0}, "notes_on_the_results": {"notes": ["By their coarse meshes of k-points, the list's energies can be several meV off.", "This is the lowest state found from eight collinear starts. The list's distances and energies, per Mn, are from rougher runs with fewer k-points, on the structure relaxed from parallel spins. With the two compared states relaxed and with the full k-points, the best other state of short period (spins opposed in none of the pairs at 3.78 Å and all at 3.83 Å) lies 91 meV per Mn higher. An order that turns over less often, as with two layers up and two down, or unevenly, as with one spin in four, lies closer to parallel spins, at +65 meV per Mn in the rougher runs, but isn't counted as the best other state. The list leaves out further states, from +102 up."]}}